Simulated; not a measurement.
{"formula": "C28H24N2O4S4", "space_group": "P-1", "property": "spin–orbit splittings at the band edges", "method": {"name": "r²SCAN with spin–orbit coupling", "program": "dft", "known_error": "In our tests on 11 semiconductors with no atom heavier than tellurium, r²SCAN's split-off energies were typically 5% under the measured ones (in Carrier and Wei, arXiv:cond-mat/0403409), while its gaps are usually too narrow, and its spin splittings have had only one test against measurement (Sakano et al., arXiv:1205.3005)."}, "notes": ["The bands, and so the gap, were made self-consistent with spin–orbit coupling, with no atom moved.", "The crystal has an inversion, which with time reversal keeps every level twofold, so no band's spins are split.", "Coordinates of k are in the reciprocal axes of the conventional cell."], "caution": "The crystal's structure or ground state is in some doubt; see the notes after the results.", "values": {"r²SCAN_gap_without_the_coupling_eV": 1.23, "r²SCAN_gap_with_the_coupling_eV": 1.23, "valence_top_at": "near k = (0.46, −0.17, 0.42)", "conduction_bottom_at": "zone-boundary point k = (0, 0.5, 0.5)", "valence_spin_splitting_meV": 0, "valence_spin_splitting_coefficient_α_eV_Å": 0, "conduction_spin_splitting_meV": 0, "conduction_spin_splitting_coefficient_α_eV_Å": 0}, "structure": {"cell": {"a": 4.697, "b": 11.044, "c": 12.534, "alpha": 72.19, "beta": 85.22, "gamma": 87.68}, "sites": [["C", "2i", 0.0111, 0.3776, 0.4249], ["C", "2i", 0.0487, 0.1821, 0.5935], ["C", "2i", 0.0714, 0.7366, 0.9275], ["C", "2i", 0.1308, 0.1742, 0.1332], ["C", "2i", 0.1718, 0.4812, 0.3333], ["C", "2i", 0.1969, 0.7364, 0.0237], ["C", "2i", 0.2107, 0.2867, 0.5031], ["C", "2i", 0.266, 0.1755, 0.2273], ["C", "2i", 0.3454, 0.9801, 0.651], ["C", "2i", 0.3554, 0.1194, 0.7575], ["C", "2i", 0.3925, 0.6364, 0.0597], ["C", "2i", 0.4156, 0.5566, 0.9931], ["C", "2i", 0.4486, 0.0703, 0.2618], ["C", "2i", 0.4526, 0.989, 0.1978], ["H", "2i", 0.0268, 0.55, 0.2814], ["H", "2i", 0.0731, 0.8738, 0.4446], ["H", "2i", 0.0971, 0.7767, 0.3537], ["H", "2i", 0.1187, 0.6765, 0.6128], ["H", "2i", 0.1404, 0.5788, 0.5259], ["H", "2i", 0.1424, 0.8054, 0.0678], ["H", "2i", 0.2295, 0.249, 0.2676], ["H", "2i", 0.3107, 0.5336, 0.369], ["H", "2i", 0.3098, 0.4407, 0.2778], ["H", "2i", 0.3352, 0.3399, 0.5436], ["H", "2i", 0.3646, 0.2423, 0.4552], ["H", "2i", 0.5149, 0.6236, 0.1319], ["O", "2i", 0.2715, 0.9335, 0.5822], ["O", "2i", 0.2984, 0.2129, 0.7875], ["N", "2i", 0.2403, 0.0945, 0.6665], ["S", "2i", 0.1968, 0.6092, 0.8829], ["S", "2i", 0.2355, 0.0415, 0.0906]], "relaxed_in": "r²SCAN+rVV10", "starting_structure": "a measured one from the Crystallography Open Database"}, "ground_state": {"method": "r²SCAN+rVV10", "program": "dft", "energy_above_hull_meV_per_atom": 189, "magnetic_order": "none"}, "notes_on_the_results": {"notes": ["Without the coupling, neither edge is a threefold level that lies clear of the other bands, so no split-off energy is given.", "The remaining notes are on the crystal's structure and ground state.", "Its volume ends 8% smaller than in the measured structure from which it began. The calculation leaves out thermal and zero-point expansion.", "In our tests on crystals of molecules, so narrow a gap in r²SCAN+rVV10 was typically 25 to 40% narrower than HSE06's, which may itself be too narrow."]}, "run_times": {"this_property": ["r²SCAN single point, 2 runs (62 atoms): 14 s (16 k-points) and 42 s (72 k-points) on 16 vCPUs (Intel Xeon).", "r²SCAN single point with band energies, 3 runs (62 atoms, 16 k-points): from 15 s (bands at 15 k-points) to 47 s (bands at 54 k-points) on 16 vCPUs (Intel Xeon), summing to 1.7 min.", "r²SCAN+SOC single point with band energies (62 atoms, 16 k-points, with a search for the band edges over many further k-points): 52 s on 16 vCPUs (Intel Xeon).", "Together these used 57 vCPU-minutes."]}}